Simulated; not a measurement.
{"formula": "MnFe3P2", "space_group": "Pmc2_1", "property": "relaxed structure and formation energy", "method": {"name": "r²SCAN", "program": "dft", "known_error": "On magnetic metals in our tests, it missed measured formation enthalpies by 0.08 eV per atom and volumes by 2% on average. Its competing phases and elements may have used any of our builds. Put on one zero, their energies agreed within 0.13 meV per atom in nine of ten, but about one magnetic run in fifty ended in another state."}, "notes": ["A learned potential took the relaxation's first steps, and DFT finished it. No distortion of lower symmetry was looked for, except any that an order of spins or orbitals brings, so the crystal may be unstable against one.", "The hull is built from a list of measured and predicted phases of these elements, in the same method. Most of those were relaxed by a learned potential and then loosely by DFT, which in a few left the potential's cell as it was.", "In our tests the cohesive energies of 22 transition metals missed by 0.4 eV per atom on average, and a compound carries its elements' errors in proportion.", "The states at the Fermi level are averaged over about 0.1 eV.", "A label such as Fe1 counts that element's sites, in the structure's order.", "r²SCAN puts the magnetic metals Cr, Fe and Co too low in energy beside many of their compounds, so one that has been made can seem unstable, most of all where that element is among its competing phases. In our tests, the formation energies of CoSb, Co₂P, Zr₂Co, HfCo₂, FeGe, FeSi and Cr₃Si lay about 0.1 to 0.2 eV per atom above measured ones, but those of Pt's alloys with Cr or Fe (CrPt₃, FePt, FePt₃ and Fe₃Pt) lay about as far below.", "r²SCAN can give a metal moments that are too large, or that the real one lacks, and can choose the wrong order."], "values": {"formation_energy_eV_per_atom": -0.404, "energy_above_hull_meV_per_atom": 27, "cohesive_energy_eV_per_atom": 4.4, "band_gap_eV": 0.0, "states_at_fermi_level_per_eV_per_atom": 0.55, "unenhanced_sommerfeld_coefficient_mJ_per_K2_per_mol_of_atoms": 1.29, "density_g_per_cm3": 6.95, "volume_Å3_per_atom": 11.33, "magnetic_order": "ferromagnetic", "kind_of_order_is_decided_in_this_method": true, "net_moment_μB_per_formula_unit": 7.1, "dimensions_of_bonding": 3, "is_polar": true, "nearest_neighbours_Å": {"Fe–P": 2.18, "Mn–P": 2.47}, "neighbours": {"Mn": "5 P (1 at 2.47 and 4 at 2.50 Å) and 8 Fe at 2.67 to 2.88 Å [1 more P at 3.31 Å]", "Fe1": "4 P (1 at 2.18, 2 at 2.20 and 1 at 2.23 Å), 6 Fe (2 at 2.63, 2 at 2.66 and 2 at 2.70 Å) and 2 Mn at 2.69 and 2.71 Å [FeP₄ tetrahedron, angles 100 to 118°]", "Fe2": "4 P (2 at 2.18, 1 at 2.19 and 1 at 2.24 Å), 4 Fe (2 at 2.63, 1 at 2.68 and 1 at 2.69 Å) and 4 Mn (2 at 2.67 and 2 at 2.71 Å) [FeP₄ tetrahedron, angles 99 to 118°]", "Fe3": "5 P (1 at 2.48, 2 at 2.50 and 2 at 2.51 Å), 6 Fe at 2.66 to 2.70 Å and 2 Mn at 2.88 Å", "P1": "8 Fe at 2.18 to 2.51 Å and 1 Mn at 2.47 Å", "P2": "5 Fe at 2.19 to 2.48 Å and 4 Mn at 2.50 Å"}, "shortest_distances_of_other_pairs_Å": {"Mn–Mn": 3.12}, "lowest_mixture_of_other_formulas": [{"formula": "MnFeP", "space_group": "P-62m", "share_of_atoms": 0.5, "formation_energy_eV_per_atom": -0.536, "structure_is_by_analogy": true}, {"formula": "Fe3P", "space_group": "I-4", "share_of_atoms": 0.333, "formation_energy_eV_per_atom": -0.264, "structure_is_from": "the Materials Project"}, {"formula": "FeP", "space_group": "Pnma", "share_of_atoms": 0.167, "formation_energy_eV_per_atom": -0.45, "structure_is_from": "the Materials Project"}], "energy_above_that_mixture_meV_per_atom": 27}, "structure": {"cell": {"a": 3.495, "b": 6.593, "c": 5.899}, "sites": [["Mn", "2a", 0, 0.0781, 0], ["Fe", "2a", 0, 0.3158, 0.3706], ["Fe", "2b", 0.5, 0.1871, 0.6709], ["Fe", "2b", 0.5, 0.4229, 0.0435], ["P", "2a", 0, 0.3744, 0.7431], ["P", "2b", 0.5, 0.1243, 0.2986]], "relaxed_in": "r²SCAN", "before_relaxation": {"source": "a guess, made by putting other elements into another crystal's structure, and relaxing or resizing it with learned potentials", "space_group": "Pmc2_1", "cell": {"a": 3.479, "b": 6.602, "c": 5.924}, "sites": [["Mn", "2a", 0, 0.0813, 0], ["Fe", "2a", 0, 0.3172, 0.3746], ["Fe", "2b", 0.5, 0.1854, 0.6725], ["Fe", "2b", 0.5, 0.4177, 0.0418], ["P", "2a", 0, 0.3762, 0.7424], ["P", "2b", 0.5, 0.125, 0.3022]]}}, "notes_on_the_results": {"notes": ["Through its 5 P, Mn shares edges with 4 Mn and 8 Fe, and corners with 4 Mn (Mn–P–Mn 139°) and 12 Fe. Through its 4 P, Fe1 shares edges with 2 Mn and 6 Fe, and corners with 6 Mn and 10 Fe (Fe–P–Fe 105 to 136°). Through its 4 P, Fe2 shares edges with 4 Mn and 4 Fe, and corners with 2 Mn and 14 Fe (Fe–P–Fe 106 to 141°). Through its 5 P, Fe3 shares edges with 2 Mn and 10 Fe, and corners with 4 Mn and 12 Fe (Fe–P–Fe 117 to 141°).", "The formation energy is relative to antiferromagnetic δ-Mn (lower in r²SCAN than its usual form), ferromagnetic bcc Fe and black P (measured enthalpies usually start from red P or else from white P, which lies higher).", "Another structure of this formula, one from the Materials Project in space group Pm, is level with the crystal, and has nearly the same volume.", "The relaxed crystal is itself among the listed phases, one built by analogy with a form of Fe₃NiP₂."]}, "run_times": {"relaxation_and_ground_state": ["The learned potential PET-OMat, first guess at the structure, which DFT may not use (12 atoms): 8 s on 4 vCPUs (AMD EPYC).", "r²SCAN single point, 10 runs (spin-polarised): from 22 s (12 atoms, 72 k-points) to 62 s (12 atoms, 320 k-points, light settings) on 4 vCPUs, summing to 7.3 min.", "r²SCAN single point, 41 runs (spin-polarised): from 12 s (12 atoms, 320 k-points, light settings) to 2.4 min (24 atoms, 160 k-points, light settings) on 16 vCPUs (AMD EPYC), summing to 22 min.", "r²SCAN relaxation, 7 runs (spin-polarised): from 33 s (12 atoms, 240 k-points, 8 steps) to 3.0 min (24 atoms, 160 k-points, 11 steps) on 16 vCPUs (AMD EPYC), summing to 8.3 min.", "r²SCAN single point (12 atoms, 320 k-points, spin-polarised, light settings): 3.5 min on 16 vCPUs (AMD EPYC).", "r²SCAN single point with band energies (12 atoms, 600 k-points, bands at 282 k-points, spin-polarised): 49 s on 16 vCPUs (AMD EPYC).", "Together these used 9.7 vCPU-hours."]}}